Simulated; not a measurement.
{"formula": "Ba2(CN2)F2", "space_group": "P-3m1", "property": "band gap", "method": {"name": "HSE06, without phonons or spin–orbit coupling, but for the values that name the coupling", "program": "dft", "known_error": "In our tests on ten ionic halides to which it gave 4 to 6 eV, HSE06 was 1.1 to 2.6 eV narrower than the measured band gap."}, "values": {"band_gap_eV": 4.7, "gap_type": "indirect", "valence_top_at": "L", "conduction_bottom_at": "Γ", "least_direct_gap_eV": 4.81, "least_direct_gap_at": "Γ", "band_gap_with_spin_orbit_eV": 4.7}, "structure": {"cell": {"a": 4.349, "c": 8.614}, "sites": [["Ba", "2d", "1/3", "2/3", 0.2908], ["C", "1a", 0, 0, 0], ["N", "2c", 0, 0, 0.143], ["F", "2d", "1/3", "2/3", 0.5984]], "relaxed_in": "r²SCAN", "starting_structure": "a calculated one, made by putting other elements into a structure from the Materials Project or the Crystallography Open Database and relaxing it with the learned potential PET-OMat"}, "ground_state": {"method": "r²SCAN", "program": "dft", "energy_above_hull_meV_per_atom": 6, "band_gap_eV": 3.83, "magnetic_order": "none"}, "notes_on_the_results": {"notes": ["Spin–orbit coupling doesn't change the gap in r²SCAN on this structure, and so is taken not to change HSE06's."]}, "run_times": {"this_property": ["HSE06 single point with band energies (7 atoms, 75 k-points, bands at 5 k-points): 12 s on 16 vCPUs (AMD EPYC).", "r²SCAN+SOC single point with band energies (7 atoms, 81 k-points, with a search for the band edges over many further k-points): 6 s on 16 vCPUs (AMD EPYC).", "Together these used 4.8 vCPU-minutes.", "Of these, the runs added for a study of the band edges with spin–orbit coupling (methods run: r²SCAN+SOC) used 96 vCPU-seconds.", "A calculation may also rest on runs that weren't added for it."]}}